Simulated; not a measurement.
{"formula": "C8H11N3O4Zn", "space_group": "P-1", "property": "spin–orbit splittings at the band edges", "method": {"name": "r²SCAN with spin–orbit coupling", "program": "dft", "known_error": "In our tests on 11 semiconductors with no atom heavier than tellurium, r²SCAN's split-off energies were typically 5% under the measured ones (in Carrier and Wei, arXiv:cond-mat/0403409), while its gaps are usually too narrow, and its spin splittings have had only one test against measurement (Sakano et al., arXiv:1205.3005)."}, "notes": ["The bands, and so the gap, were made self-consistent with spin–orbit coupling, with no atom moved.", "The crystal has an inversion, which with time reversal keeps every level twofold, so no band's spins are split.", "Coordinates of k are in the reciprocal axes of the conventional cell.", "The remaining notes are on the crystal's structure and ground state.", "In a crystal of molecules, the gap in r²SCAN+rVV10 was typically 35 to 45% narrower than by G₀W₀ in our tests."], "values": {"r²SCAN_gap_without_the_coupling_eV": 3.31, "r²SCAN_gap_with_the_coupling_eV": 3.31, "valence_top_at": "zone-boundary point k = (0.5, −0.5, 0)", "conduction_bottom_at": "zone-boundary point k = (0.5, −0.5, 0)", "valence_spin_splitting_meV": 0, "valence_spin_splitting_coefficient_α_eV_Å": 0, "conduction_spin_splitting_meV": 0, "conduction_spin_splitting_coefficient_α_eV_Å": 0}, "structure": {"cell": {"a": 7.41, "b": 8.291, "c": 8.926, "alpha": 97.64, "beta": 107.62, "gamma": 102.46}, "sites": [["Zn", "2i", 0.0794, 0.0943, 0.3953], ["C", "2i", 0.0309, 0.7214, 0.3525], ["C", "2i", 0.0484, 0.5616, 0.2632], ["C", "2i", 0.2025, 0.2552, 0.1394], ["C", "2i", 0.3325, 0.0374, 0.7245], ["C", "2i", 0.4178, 0.6088, 0.6687], ["C", "2i", 0.4467, 0.2977, 0.3852], ["C", "2i", 0.4581, 0.9188, 0.164], ["C", "2i", 0.4879, 0.589, 0.8266], ["O", "2i", 0.0229, 0.285, 0.5271], ["O", "2i", 0.072, 0.8537, 0.2989], ["O", "2i", 0.1987, 0.9522, 0.7656], ["O", "2i", 0.3016, 0.0906, 0.5958], ["N", "2i", 0.0149, 0.1926, 0.0448], ["N", "2i", 0.2574, 0.2295, 0.2925], ["N", "2i", 0.3268, 0.3442, 0.0772], ["H", "2i", 0.0191, 0.8109, 0.0753], ["H", "2i", 0.0164, 0.4559, 0.32], ["H", "2i", 0.0524, 0.4672, 0.8609], ["H", "2i", 0.0844, 0.8747, 0.9142], ["H", "2i", 0.1967, 0.5823, 0.2574], ["H", "2i", 0.2662, 0.5527, 0.5927], ["H", "2i", 0.3576, 0.8956, 0.2307], ["H", "2i", 0.391, 0.5151, 0.8779], ["H", "2i", 0.4323, 1.0178, 0.098], ["H", "2i", 0.4307, 0.8034, 0.0757], ["H", "2i", 0.4853, 0.2725, 0.5054]], "relaxed_in": "r²SCAN+rVV10", "starting_structure": "a measured one from the Crystallography Open Database"}, "ground_state": {"method": "r²SCAN+rVV10", "program": "dft", "energy_above_hull_meV_per_atom": 135, "magnetic_order": "none"}, "notes_on_the_results": {"notes": ["Without the coupling, neither edge is a threefold level that lies clear of the other bands, so no split-off energy is given.", "The remaining notes are on the crystal's structure and ground state.", "Its volume ends 6% smaller than in the measured structure from which it began. The calculation leaves out thermal and zero-point expansion."]}, "run_times": {"this_property": ["r²SCAN single point, 2 runs (54 atoms): 12 s (3×3×3 k-mesh) and 21 s (96 k-points) on 16 vCPUs (AMD EPYC).", "r²SCAN single point with band energies, 3 runs (54 atoms, 3×3×3 k-mesh): from 8 s (bands at 15 k-points) to 27 s (bands at 94 k-points) on 16 vCPUs (AMD EPYC), summing to 47 s.", "r²SCAN+SOC single point with band energies (54 atoms, 3×3×3 k-mesh, with a search for the band edges over many further k-points): 23 s on 16 vCPUs (AMD EPYC).", "Together these used 27 vCPU-minutes."]}}